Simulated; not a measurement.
{"property": "core-level binding energies and their shifts (XPS)", "surface": "Si(100)-(2×1), with one F on each dimer atom", "species": "TaCl5 (tantalum pentachloride), adsorbed whole. Its Ta is bonded to 1 F of the surface.", "structure_from": "r²SCAN+rVV10 in our DFT code relaxed it, after a search with a learned potential. It's the lowest structure found in which the adsorbate stays whole, and its reactions, which may lead lower, weren't searched for. In that functional it lies at -0.76 eV from the clean slab and the free adsorbate.", "series": ["Core levels after adsorption of compounds of Ta on Si(100)-(2×1), with one F on each dimer atom, changing the ligands", "Core levels after adsorption of the compounds MCl5 on Si(100)-(2×1), with one F on each dimer atom, changing the central atom M", "Core levels after adsorption of TaCl5 on Si(100), changing how the surface is ended"], "slab": "The slab was cut from the bulk crystal, with 7 atomic layers and an H-capped back. The lowest 2 layers and their H are held. Here its cell has 56 Si, 16 H, 8 F, Ta and 5 Cl in all, on 1.18 nm², which makes 0.85 of the added species per nm².", "definition": "A binding energy is the energy that takes one electron out of that atom's core shell, with the other electrons relaxed and the nuclei held, as in the main line of an X-ray photoelectron spectrum (XPS). It counts from the clean face's vacuum level, with the substrate's own lines held where they are on the clean face, as spectra are aligned in practice. A measured spectrum counts from the sample's Fermi level, and so lies several eV lower, so it's the distances between the lines here, the substrate's included, that compare with one. A shift is this line less the other, so that a positive one is a higher binding energy. Its initial-state part is the change in the depth of the shell's Kohn–Sham level without a hole, and its final-state part is the rest, which is negative where the hole is better screened. Satellites, multiplets and vibrations are left out.", "method": "Plane-wave PAW DFT in VASP 6.6.1, in r²SCAN, HSE06 and PBEsol, all on that one structure, with a cutoff of 450 eV, real-space projectors, Gaussian smearing of 0.05 eV, a shifted 2×2 mesh, and the Coulomb kernel cut off across the vacuum. The PAW files are Si_GW, H, F, Ta_pv and Cl_GW. Each energy is the difference of two self-consistent total energies, with and without the hole (ΔSCF). The hole is spherical and has no spin, and the rest of the core is frozen. The runs have no spin. The electron leaves the slab. Our own classical correction turns the thin slab, with a hole in every cell, into a thick solid with one hole. It treats the hole as a charge in a layered dielectric (after Komsa and Pasquarello, Phys. Rev. Lett. 110, 095505, 2013), whose permittivity is the slab's own answer to a field in r²SCAN. With a hole the bands' fillings are held, with few or no empty bands, so VASP's warnings of too few bands and of their order are expected. The energy is minimised until a step gains under 3 meV, or for at most 16 steps (twice, if those still gain over 30), in PBEsol from the ground state's orbitals, and then in each other functional from the last one's. That aims at the state which grows out of the ground state, though where the hole pulls an empty level down, electrons can drift into it. HSE06 took one point of that mesh, plus r²SCAN's change from there to the whole mesh. Charges are Bader's, from critic2, and count the hole's own. They're only a rough guide to a shift, since a hole makes its atom's basin swell, and the border between two atoms of one element moves easily. So a species' gain of Bader electrons overstates what the hole draws from the slab, most of all where its atom is bonded to the surface. A bond here is a distance within about 0.4 Å of the sum of two covalent radii.", "scale": "The calculation gives only differences, so each functional is made to match one measured line of each element, which no shift depends on: Ta 4f7/2 at 21.6 eV from the Fermi level in tantalum (as given by the X-Ray Data Booklet), with HSE06 made to match r²SCAN on TaCl5 gas instead; Cl 2p3/2 at 207.39 eV in HCl gas (as given by Beach, 1985); F 1s at 694.31 eV in HF gas (as given by Beach, 1985); Si 2p3/2 at 107.1 eV in SiH4 gas (our estimate from the 107.3 eV that Ozaki et al., 2016 give for Si 2p, which we take for the doublet's centre). ", "known_errors": "Our lab check was on bare and ended faces of Si, Ge, diamond and SiC, small organic molecules on Si and Ge, and bare III–V faces. r²SCAN missed 31 measured shifts between two lines of one element in one sample by 0.12 eV on average, or 25% of their mean size (HSE06 by 0.12 eV and PBEsol by 0.14 eV), and by 0.6 at most, and had the right sign in 24 of the 25 of 0.2 eV or more. It missed 6 distances between lines of unlike elements by 0.17 eV on average, or 0.06% (HSE06 by 0.16 eV and PBEsol by 0.24 eV), and by 0.3 at most. In a change of those from one species or surface to another it missed by 0.23 eV, or 25% of the changes' mean size. That met our own marks. It had no case like this one, with such a species on this sort of substrate, so these values' errors may be larger. A transition metal's own line in a compound is less sure: r²SCAN missed 6 measured shifts of Ti, Cr, Fe and Co between gases by 0.45 eV on average, or 18% (HSE06 by 0.30 eV). The scale of Ta is set in a metallic crystal, and carries over to other materials less well. On such scales r²SCAN's binding energies of gases were off from measurements by -0.1 to +0.1 eV for Sn, -1.2 to -0.3 eV for Ti, -1.1 to -0.3 eV for Cr, +0.3 to +0.4 eV for Fe and +0.2 to +0.9 eV for Co (at most 0.3%), and no other element was tested. A distance between such a line and another element's has that error too, and shifts between like compounds should be surer. On the molecules by which we chose the PAW files, r²SCAN's shifts differed on average from those of all-electron PySCF, whose whole core relaxes, by 0.19 eV for Ta (6%; 3 molecules; 0.07 eV in the final-state part alone), 0.09 eV for Cl (3%; 7 molecules; 0.03 eV in the final-state part alone), 0.03 eV for F (3%; 8 molecules; 0.01 eV in the final-state part alone) and 0.18 eV for Si (7%; 6 molecules; 0.11 eV in the final-state part alone). In tests on a few insulators and semiconductors, a line moved by 0.03 eV on average and 0.16 at most with the holes twice as far apart, at the same coverage (21 holes, in PBEsol); by 0.03 eV on average and 0.10 at most with a thicker slab (9 holes, in PBEsol); by 0.01 eV on average and 0.08 at most with a finer k-mesh (15 holes, in PBEsol); by 0.03 eV on average and 0.13 at most with a cutoff of 600 eV and exact projectors (9 holes, in r²SCAN). No shift of a surface species from a free molecule was checked against measurements, and such a one also has the error of the face's vacuum level. The lines are for this coverage, and include the field of the species in the other cells. In three PBEsol tests outside metals, a quarter of the coverage moved a line by 0.14 to 0.37 eV, or 14 to 27% of the species' change to the vacuum level. A line also depends on its structure: bonds 0.02 Å shorter moved one molecule's Hf 4f by 0.22 eV.", "substrate": {"about": "Its own lines are of a hole on one atom near the clean slab's middle, which is only 6 Å under its outermost atoms, moved by their initial-state shifts to the mean of that element's atoms there.", "binding_energy_eV": {"Si 2p3/2": {"r²SCAN": 105.54, "HSE06": 105.72, "PBEsol": 105.63}}, "standard_deviation_of_those_atoms'_levels_in_r²SCAN_eV": {"Si": 0.11}, "electronic_permittivity_in_the_slab's_middle_in_r²SCAN": 11.3, "change_of_the_vacuum_level_from_the_clean_face's_in_r²SCAN_eV": -0.35}, "lines": [{"line": "Ta 4f7/2", "atom": "Ta1", "which_is": "Ta in TaCl5, bonded to 5 Cl, and to F of the surface", "atoms_like_it_with_itself": 1, "bond_lengths_ang": {"Cl": [2.23, 2.29, 2.29, 2.36, 2.37], "surface F": [2.29]}, "height_over_the_clean_face's_outermost_heavy_atom_ang": 1.6, "doubt": "Its energy was slow to settle, probably as electrons drifted into a level that the hole pulls down. So every functional's value may include some or all of that transfer, and a measured line may be split, or lie higher. ", "binding_energy_eV": {"r²SCAN": 32.71, "HSE06": 32.85, "PBEsol": 32.12}, "shifts": [{"from": "free TaCl5's Ta bonded to 5 Cl", "eV": {"r²SCAN": -1.13, "HSE06": -0.99, "PBEsol": -1.13}, "initial-state_part_in_r²SCAN_eV": 0.67, "final-state_part_in_r²SCAN_eV": -1.8}], "in_r²SCAN": {"bader_charge_without_and_with_the_hole_e": [2.53, 2.19], "species'_gain_of_bader_electrons_with_the_hole": 0.4, "correction_for_the_hole's_images_already_included_eV": 2.92}}, {"line": "Cl 2p3/2", "atom": "Cl2", "which_is": "Cl in TaCl5, bonded to Ta", "atoms_like_it_with_itself": 4, "bond_lengths_ang": {"Ta": [2.37]}, "height_over_the_clean_face's_outermost_heavy_atom_ang": 0.1, "binding_energy_eV": {"r²SCAN": 204.73, "HSE06": 204.78, "PBEsol": 204.69}, "shifts": [{"from": "free TaCl5's Cl bonded to Ta (the mean of 5 such atoms, at 205.97 eV in r²SCAN, which lie from 205.54 to 206.26)", "eV": {"r²SCAN": -1.23, "HSE06": -1.22, "PBEsol": -1.27}, "initial-state_part_in_r²SCAN_eV": 0.29, "final-state_part_in_r²SCAN_eV": -1.52}], "in_r²SCAN": {"bader_charge_without_and_with_the_hole_e": [-0.56, 0.05], "species'_gain_of_bader_electrons_with_the_hole": 0.13, "correction_for_the_hole's_images_already_included_eV": 2.94}}, {"line": "Cl 2p3/2", "atom": "Cl3", "which_is": "Cl in TaCl5, bonded to Ta", "atoms_like_it_with_itself": 1, "bond_lengths_ang": {"Ta": [2.23]}, "height_over_the_clean_face's_outermost_heavy_atom_ang": 3.0, "doubt": "Its energy was slow to settle, probably as electrons drifted into a level that the hole pulls down. So every functional's value may include some or all of that transfer, and a measured line may be split, or lie higher. ", "binding_energy_eV": {"r²SCAN": 205.71, "HSE06": 205.8, "PBEsol": 205.63}, "shifts": [{"from": "free TaCl5's Cl bonded to Ta (the mean of 5 such atoms, at 205.97 eV in r²SCAN, which lie from 205.54 to 206.26)", "eV": {"r²SCAN": -0.26, "HSE06": -0.2, "PBEsol": -0.34}, "initial-state_part_in_r²SCAN_eV": 1.03, "final-state_part_in_r²SCAN_eV": -1.29}], "in_r²SCAN": {"bader_charge_without_and_with_the_hole_e": [-0.42, 0.15], "species'_gain_of_bader_electrons_with_the_hole": 0.19, "correction_for_the_hole's_images_already_included_eV": 3.21}}, {"line": "F 1s", "atom": "F4", "which_is": "surface F bonded to Si, and to Ta of the species", "atoms_like_it_with_itself": 1, "bond_lengths_ang": {"Si": [1.67], "species Ta": [2.29]}, "height_over_the_clean_face's_outermost_heavy_atom_ang": 0.1, "binding_energy_eV": {"r²SCAN": 692.68, "HSE06": 692.64, "PBEsol": 692.5}, "in_r²SCAN": {"bader_charge_without_and_with_the_hole_e": [-0.87, -0.11], "correction_for_the_hole's_images_already_included_eV": 2.78}}], "agreement_of_the_functionals": {"shifts_whose_sign_they_agree_on": 3, "shifts_whose_sign_they_disagree_on": 0, "their_mean_span": "0.11 eV, or 13% of the shifts' mean size"}, "clean_face's_top_atoms'_binding_energies_in_r²SCAN_eV": ["F bonded to Si, 0.0 Å deep: 691.65"], "structure": {"about": "In Å, with z along the outward normal. The atoms with lines are numbered, and the rest of the species and the slab's nearest atoms follow.", "cell_ang": [[10.872, 0.0, 0.0], [0.0, 10.872, 0.0], [0.0, 0.0, 24.0]], "atoms": ["Ta1 0.00 0.00 0.00", "Cl2 0.61 1.68 -1.55", "Cl3 -1.23 1.24 1.38", "F4 1.19 -1.20 -1.55", "Cl -0.25 -2.06 0.97", "Cl -1.69 -0.62 -1.53", "Cl 2.07 0.25 0.95", "Si 1.38 -1.39 -3.20", "F -2.34 2.33 -1.52", "Si 3.07 -3.08 -3.19", "F 3.74 1.82 -1.60", "F -1.83 -3.75 -1.60", "F -4.85 -0.72 -1.61", "F 0.70 4.84 -1.61", "F 3.43 -3.44 -1.67", "Si -0.52 -2.22 -4.30", "Si 2.21 0.51 -4.30", "Si -0.64 3.32 -4.28", "Si -3.34 0.63 -4.28", "Si -2.51 2.50 -3.10"]}, "run_times": ["the ground state of a slab in VASP, in PBEsol and then r²SCAN, with its answer to a field (86 atoms): 553 s on 16 vCPUs (Intel Xeon).", "the ground state of a slab in VASP, in PBEsol and then r²SCAN and then HSE06 (86 atoms): 561 s on 16 vCPUs (Intel Xeon).", "a core hole of a slab in VASP, in PBEsol and then r²SCAN, 4 runs (86 atoms): 338 to 536 s each on 16 vCPUs (AMD EPYC, Intel Xeon).", "a core hole of a slab in VASP, in PBEsol and then r²SCAN and then HSE06, 4 runs (86 atoms): 459 to 748 s each on 16 vCPUs (AMD EPYC, Intel Xeon)."]}